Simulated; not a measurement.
{"formula": "Sr6Rh5O15", "space_group": "R32", "property": "surface energy and band edges", "of": {"face": "(2 1 -3 1)", "terminations": ["Sr, with O (out of SrO) at 0.22 Å, RhO2 at 0.44 Å, O at 0.73 Å, Sr (out of SrO) at 0.96 Å and Rh at 1.06 Å beneath it as cut", "O (out of SrO), with Sr (out of SrO) at 0.77 Å and RhO2 at 1.14 Å beneath it as cut"]}, "method": {"name": "r²SCAN on a slab", "program": "dft"}, "notes": ["The cut isn't flat, but goes round some atoms.", "The cut breaks 19.2 Sr–O (2.45 to 2.94 Å) and 4.4 Rh–O (1.99 to 2.07 Å) bonds per nm², for the two new faces together.", "The slab's two sides differ, so its energy and stress are their means, and any pair of numbers is in the order of the terminations.", "The slab is bare and stoichiometric. A learned potential (PET-OMat) chose its cut and starting positions, from which r²SCAN relaxed it, with its middle held.", "The remaining notes are on the crystal's structure and ground state.", "r²SCAN can choose the wrong magnetic order, or give one to a crystal that really has none."], "caution": "Some of these results are doubtful; see the notes after them.", "structure": {"cell": {"a": 9.666, "c": 13.062}, "sites": [["Sr", "9d", 0.6443, 0, 0], ["Sr", "9e", 0.3187, 0, 0.5], ["Rh", "3a", 0, 0, 0], ["Rh", "6c", 0, 0, 0.2083], ["Rh", "6c", 0, 0, 0.4029], ["O", "9e", 0.8361, 0, 0.5], ["O", "18f", 0.0177, 0.1744, 0.6917], ["O", "18f", 0.043, 0.872, 0.1073]], "relaxed_in": "r²SCAN", "starting_structure": "a calculated one from the Materials Project", "slab": {"atoms": 104, "thickness_A": 12.3, "surface_cell": {"a": 7.08, "b": 16.24, "gamma": 95.1}}}, "values": {"mean_surface_energy_J_per_m2": null, "ionisation_energy_eV": null, "electron_affinity_eV": null}, "ground_state": {"method": "r²SCAN", "program": "dft", "energy_above_hull_meV_per_atom": 0, "magnetic_order": "antiferromagnetic"}, "notes_on_the_results": {"notes": ["More than 3.5 Å below the face, neighbouring atoms move 0.9 Å against each other as the slab relaxes, so it may no longer be a piece of this crystal. So its figures are unreliable, and none is given as a value.", "The remaining notes are on the crystal's structure and ground state.", "In its magnetic order, a distortion shifts atoms by up to 0.04 Å, which is averaged out in the structure that is given.", "Without a U, the gap in r²SCAN of a compound with moments on an open d shell can be several times too narrow.", "The ground state leaves out spin–orbit coupling, which is strong on Rh, and can change or remove the moments, and with them the order and any gap."], "on_the_method": {"known_error": "None applies, since it gives no value."}}, "run_times": {"this_property": ["The learned potential PET-OMat, first guess at the structure, which DFT may not use (52 atoms): 10 s on 4 vCPUs (Intel Xeon).", "The learned potential PET-OMat, screening and relaxations of candidate slabs, 7 runs: from 8 s (at most 96 atoms) to 5.2 min (at most 200 atoms, 8 faces) on 16 vCPUs, summing to 14 min.", "r²SCAN single point, 20 runs (spin-polarised): from 54 s (52 atoms, 9 k-points, cell with vacuum) to 32 min (104 atoms, 32 k-points, cell with vacuum) on 16 vCPUs (Intel Xeon), summing to 2.8 h.", "r²SCAN single point (52 atoms, 48 k-points, spin-polarised): 2.6 min on 4 vCPUs (Intel Xeon 6975P-C).", "r²SCAN single point, 5 runs (spin-polarised, cell with vacuum): from 11 min to 27 min (both of those: 156 atoms, 32 k-points) on 32 vCPUs, summing to 96 min.", "r²SCAN relaxation in a fixed cell, 7 runs (spin-polarised, cell with vacuum): from 4.2 min (52 atoms, 16 k-points, 8 steps) to 33 min (104 atoms, 18 k-points, 6 steps) on 16 vCPUs (Intel Xeon), summing to 1.7 h.", "r²SCAN relaxation in a fixed cell, 2 runs (18 k-points, spin-polarised, cell with vacuum): 24 min (104 atoms, 13 steps) and 43 min (156 atoms, 12 steps) on 32 vCPUs (Intel Xeon).", "r²SCAN single point with band energies, 4 runs (spin-polarised): from 20 s (52 atoms, 16 k-points, bands at 1 k-point) to 11 min (104 atoms, 16 k-points, bands at 20 k-points, cell with vacuum) on 16 vCPUs (Intel Xeon), summing to 23 min.", "r²SCAN single point with band energies (156 atoms, 32 k-points, bands at 17 k-points, spin-polarised, cell with vacuum): 31 min on 32 vCPUs (AMD EPYC).", "HSE06 single point with band energies (52 atoms, 8 k-points, bands at 1 k-point, spin-polarised): 97 s on 32 vCPUs (AMD EPYC).", "HSE06 single point, 2 runs (52 atoms, 9 k-points, spin-polarised, cell with vacuum): 6.6 to 6.7 min each on 16 vCPUs (Intel Xeon).", "HSE06 single point (104 atoms, 6 k-points, spin-polarised, cell with vacuum): 13 min on 32 vCPUs (AMD EPYC).", "r²SCAN single point, out of memory, 2 runs (260 atoms, 24 k-points, spin-polarised, cell with vacuum): 16 to 19 s each on 16 vCPUs (Intel Xeon).", "Together these used 197 vCPU-hours.", "These runs were for 7 cuts of its faces together."]}}